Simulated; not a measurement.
{"formula": "CsAgSrBr4", "space_group": "P2_1/m", "property": "refractive index and optical absorption", "method": {"name": "r²SCAN+rVV10 by independent particles, moved to HSE06's gap, without excitons, local fields, phonons or spin–orbit coupling", "program": "dft", "known_error": "In our tests on 54 crystals with direct gaps over 1.2 eV, it missed the refractive index measured below the gap by 3% on average, while Abbe numbers were about a quarter too high, and absorption near the edge was often only half the measured."}, "notes": ["The onsets rest on HSE06's gap, which is too narrow in such halides, and leave out excitons, which lower a real edge and so take back part of that error. In our tests on five, that gap lay from 1.5 eV under the measured edge of absorption to 0.3 above it.", "The remaining notes are on the crystal's structure and ground state.", "r²SCAN+rVV10 puts Cu's and Ag's filled d levels too high, so such a compound's gap is typically 1 to 2 eV too narrow, and can close."], "values": {"refractive_index_at_long_wavelengths": 1.81, "electronic_permittivity": 3.27, "refractive_index_at_589_nm": 1.85, "refractive_index_at_589_nm_by_polarisation": {"along b": 1.82, "at 40° from a": 1.84, "at 19° from c": 1.87}, "birefringence_at_long_wavelengths": 0.044, "birefringence_at_589_nm": 0.046, "abbe_number": 31, "onset_of_direct_absorption_at_1_per_μm_eV": 4.45, "onset_above_band_gap_eV": 0.28, "onset_of_direct_absorption_at_10_per_μm_eV": 5.44, "direct_absorption_at_589_nm_per_μm": 0, "efficiency_of_an_ideal_solar_cell_0.5_μm_thick_by_direct_absorption_percent": 0.0}, "structure": {"cell": {"a": 7.099, "b": 7.381, "c": 9.803, "beta": 110.86}, "sites": [["Cs", "2e", 0.2164, 0.25, 0.0497], ["Ag", "2e", 0.7704, 0.25, 0.6833], ["Sr", "2e", 0.2313, 0.25, 0.5563], ["Br", "2e", 0.5364, 0.25, 0.4053], ["Br", "2e", 0.581, 0.25, 0.8663], ["Br", "4f", 0.0403, 0.5155, 0.7106]], "relaxed_in": "r²SCAN+rVV10", "starting_structure": "a calculated one from the Alexandria database"}, "ground_state": {"method": "r²SCAN+rVV10", "program": "dft", "energy_above_hull_meV_per_atom": 45, "magnetic_order": "none"}, "notes_on_the_results": {"notes": ["Every transition is moved up by 0.74 eV, which makes the least direct gap 4.27 eV, as in HSE06. The band gap in HSE06 is 4.17 eV, and without phonons nothing is absorbed between the two.", "The transition across r²SCAN+rVV10's least direct gap, at Γ, is allowed: its Kane energy 2|p|²/m is 1.12 eV, as a mean over polarisations. That is summed over the 2 transitions within about 0.03 eV of the lowest.", "Some polarisation reaches 1 per μm at 4.29 eV, and at 4.65 eV all of them do, a spread of 0.36 eV. The first polarisation lies along b and the last at 34° from c, 90° apart.", "Up to 11 eV, the mean ε₂, smoothed by 0.1 eV, has a peak of 5.3 at 8.4 eV."]}, "run_times": {"this_property": ["HSE06 single point with band energies (14 atoms, 12 k-points, bands at 5 k-points): 25 s on 16 vCPUs (Intel Xeon).", "r²SCAN+rVV10 single point with independent-particle optics (14 atoms, 36 k-points, 159 bands, k·p interpolation between the k-points): 2.3 min on 4 vCPUs (Intel Xeon).", "r²SCAN+rVV10 single point with independent-particle optics (14 atoms, 36 k-points, 1 k-point for the optics, 49 empty bands): 78 s on 4 vCPUs (Intel Xeon).", "Together these used 21 vCPU-minutes."]}}